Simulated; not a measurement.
{"formula": "Sc2SiSb", "space_group": "Cmcm", "property": "optical response and colour of a metal", "method": {"name": "r²SCAN", "program": "dft", "known_error": "In our tests on 21 metals, its reflectance near 633 nm missed the measured one by 4 percentage points in the median, but by 19 to 28 in copper, TiN and AuAl₂, and in an earlier test by 38 in VN."}, "notes": ["The spectrum is that of independent particles, without local fields or spin–orbit coupling. The free electrons' damping isn't calculated, but taken as 0.1 eV. The transitions between bands are smeared by 0.1 eV, and their lifetimes, which would smooth peaks and dips, are left out.", "A reflectance is a flat surface's at normal incidence, and the colour is that of its mirror reflection in daylight. They and ε are means over polarisations. The film is free-standing and has that mean ε, and the sunlight is AM1.5G. The sphere is far smaller than the wavelength, and a value for a range is a mean over photon energy.", "The lowest plasmon is taken as the first energy at which ε₁ rises through zero with an ε₂ under 2, or under 5 if that zero is sharp. The strongest peak of energy loss can lie far higher. Over 8 eV ε₁ often grazes zero, so the plasmon can be many eV wide, and another zero could have counted. Its energy hasn't been tested against measurement."], "structure": {"cell": {"a": 4.164, "b": 21.63, "c": 3.854}, "sites": [["Sc", "4c", 0, 0.0588, 0.25], ["Sc", "4c", 0, 0.3274, 0.25], ["Si", "4c", 0, 0.4619, 0.25], ["Sb", "4c", 0, 0.1894, 0.25]], "relaxed_in": "r²SCAN", "starting_structure": "a guess, made by putting other elements into a known structure and scaling its cell"}, "values": {"unscreened_plasma_energy_of_free_electrons_eV": 2.54, "least_unscreened_plasma_energy_over_polarisations_eV": 1.75, "polarisation_of_plasmon_and_onset": "along c", "lowest_plasmon_eV": 15.99, "interband_onset_eV": null, "reflectance_percent": {"450 nm": 44, "550 nm": 48, "633 nm": 45, "650 nm": 45}, "permittivity_at_633_nm": {"ε1": 8.0, "ε2": 16}, "interband_ε2": {"0.5 eV": 37, "0.75 eV": 27, "1 eV": 25, "1.25 eV": 18, "1.5 eV": 15, "2 eV": 16, "3 eV": 13, "5 eV": 9.2}, "colour_CIELAB": {"L*": 74, "a*": -3, "b*": 3, "C*": 4}, "sunlight_absorbed_by_an_opaque_piece_percent": 52, "daylight_through_a_10_nm_film_percent": 26, "width_of_hyperbolic_range_eV": 0.0, "absorption_of_a_small_sphere_in_water_um2_per_um3": {"400 to 700 nm": 14, "700 to 1350 nm": 6.0}, "mean_interband_ε2_from_800_to_2500_nm": 23}, "ground_state": {"method": "r²SCAN", "program": "dft", "energy_above_hull_meV_per_atom": 96, "magnetic_order": "none"}, "notes_on_the_results": {"notes": ["The free electrons' plasma energy is 2.54 eV (1.7 along a, 2.1 along b and 3.5 along c). The plasmon is given for light polarised along c, where the crystal conducts best. That polarisation's ε₁ first rises through zero at 0.84 eV, but with an ε₂ of 27 that is too damped to count as a plasmon. The lowest zero that is sharp, or has little loss, is the plasmon at 15.99 eV.", "Up to 8 eV, the mean ε₂ of the transitions between bands has a local peak of 37 at 0.5 eV. For light polarised along c, the ε₂ of the transitions between bands is already over 1 at 0.3 eV, the lowest energy that is looked at, so no onset is given. A clear window, in which it stays under 1 just above the plasmon, is looked for only where the plasmon lies under 5 eV.", "The absorption of a small sphere of it in water has no strong, clear peak between 0.5 and 5 eV, but rises to 55 μm² per μm³ by 5 eV. The sphere's plasmon needs ε₁ near −3.5 and a small ε₂.", "From 3.66 eV to 4.55 eV, ε₁ is negative for one polarisation and positive for another, and that is the widest of several such stretches. But to count as hyperbolic it has to be larger in size than ε₂ in both, and no such range is 0.05 eV wide. Within that stretch it comes nearest at 3.97 eV, where ε is 1.4 + 13i along a, 0.53 + 10i along b and −1.2 + 11i along c."]}, "run_times": {"this_property": ["r²SCAN single point with independent-particle optics (8 atoms, 336 k-points, 84-point k-mesh for the optics, 112 bands, k·p interpolation between the k-points): 73 s on 4 vCPUs (AMD EPYC)."]}}